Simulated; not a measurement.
{"material": "amorphous SiO₂/largely crystalline HfO₂ with an oxide layer of 75% Ga and 25% Sc", "family": "dipole layers between amorphous silica and largely crystalline hafnia", "design": {"dopant": "Sc", "codopant": "Ga", "share": 75}, "added_cations_1e14_per_cm2": {"Ga": 5.44, "Sc": 1.81}, "method": "Learned potentials made this structure. NEP89 quenched the two films, and PET-MAD relaxed them, and then, with every mass set to 25 u, melted the middle of the stack at 5000 K, held it at 3200 K for 4.5 ps, cooled it to 1400 K in 9 ps and then to 100 K, and relaxed it. r²SCAN at 500 eV (PAW, Γ point, dipole correction) then relaxed it for up to 12 steps, towards 0.12 eV/Å. Atoms tagged 0 stayed where the potentials put them, and those tagged 2 moved as one body. The undoped stacks' and crystalline oxides' values were calculated beforehand in the DFT code, with the same PAW files. A threshold shift is the vacuum step of a blank, which is the same stack with a layer of HfO₂, less this stack's.", "check_against_measurements": "This method missed its check: for six elements, differences between mean shifts were 0.32 V off, where 0.25 was allowed and predicting no change gives 0.44. That supports a large change's direction, and not its size. The other quantities are unchecked. No measured shift was compared for Ga. Measured with Sc alone, in other stacks: −0.05 V for a whole film of its oxide, with fixed charge taken out (Adachi et al., ECS Transactions 11(4), 157, 2007).", "limits": "There is no silicon channel, gate metal or fixed charge, and the layer was put at the interface by hand. The potentials have no explicit long-range electrostatics. PET-MAD's energies favour large dipoles more than r²SCAN's do, so it probably exaggerates differences between layers. The slab's free faces can set its gap. The melt's height is fixed by an assumed volume for each oxide, which the added thickness mostly repeats.", "note": "This is one small glass. Its step scatters from glass to glass by 0.6 to 1.2 V, depending on the layer, so only the mean of many is a prediction. A state's shares are as the DFT code divides it among the atoms, and another division would give other shares.", "zero_of_the_shifts": "The blank only adds HfO₂ to HfO₂, which should shift nothing, yet its vacuum step lies 0.26 ± 0.05 V from that of the stack with no layer, for an unknown cause. So the zero of these shifts is unsure by about that much, and those from the blank were mostly more negative than the measured ones.", "threshold_shift_of_all_cells_V": {"mean": 0.043, "standard_error": 0.068, "cells": 127, "mean_from_the_stack_with_no_layer": 0.308}, "r2SCAN": {"vacuum_step_hafnia_less_silica_eV": -0.686, "slab_gap_eV": 3.872, "highest_filled_state_shares": {"O": 0.93, "Si": 0.0, "Hf": 0.04, "Sc": 0.02, "Ga": 0.0}, "lowest_empty_state_shares": {"O": 0.57, "Si": 0.07, "Hf": 0.14, "Sc": 0.02, "Ga": 0.2}, "threshold_shift_V": -1.105, "largest_force_left_eV_per_angstrom": 0.117, "dopants": {"Ga": {"effective_coordination_number": 3.85, "oxygen_bond_angstrom": 1.843, "share_of_its_oxygens_on_Si": 0.25, "share_of_its_oxygens_on_Hf": 0.55}, "Sc": {"effective_coordination_number": 3.97, "oxygen_bond_angstrom": 2.008, "share_of_its_oxygens_on_Si": 0.22, "share_of_its_oxygens_on_Hf": 0.67}}, "Si_O_Si_bridges": 45, "oxygens_on_one_Si": 6, "O_O_bonds": 0}, "structure_from_the_learned_potentials": {"cell_angstrom": [10.5, 10.5, 29.0], "elements": "O O Si O Si O Si O O O O Si O Si O O Si O O O O O O Si O O O O Si O O O Si Si Si O O Si O O Si O Si O O Si Si O O Si O Si Si O Si Si O O O O O O O O O O O Si O O Si Si Hf O O Hf O Hf Hf O O O O O O Hf O Hf O O O O O Hf Hf O Hf Hf O O Hf Hf O O Hf Hf Hf O O Hf O Hf O O O O O O Hf Hf O O O Hf O Hf O O O O O O O O O O O O Hf O O O Hf Hf O Sc O Ga O O Ga O Ga O O Ga O Sc O O Ga Ga O O", "tags": "11100011000100101010111111001111011110100100110001010000101110011011010122222211221222221121222212211121121121211122221212121121112111112112112111111111111111111111", "positions_angstrom": [[6.823, 2.526, 10.613], [3.416, 5.814, 9.996], [0.21, 5.201, 12.166], [10.055, 2.446, 9.195], [4.059, 4.326, 6.245], [10.076, 6.903, 8.036], [2.406, 6.696, 10.859], [7.713, 1.024, 12.614], [9.13, 8.247, 6.158], [6.52, 6.773, 7.999], [8.006, 0.011, 6.09], [4.394, 8.768, 10.746], [5.602, 4.932, 6.179], [1.937, 6.441, 5.937], [1.265, 7.401, 9.971], [5.473, 0.71, 6.827], [6.614, 5.271, 12.219], [7.048, 4.171, 8.231], [7.446, 6.635, 12.58], [9.766, 10.467, 7.943], [9.073, 0.429, 10.463], [5.339, 7.973, 9.761], [3.524, 9.83, 9.871], [3.035, 0.88, 9.77], [4.78, 3.608, 9.681], [9.741, 6.369, 11.571], [3.003, 5.303, 5.399], [2.064, 6.485, 7.562], [9.025, 0.098, 12.066], [7.192, 3.824, 12.812], [2.019, 3.68, 9.595], [5.093, 5.428, 12.624], [3.913, 1.186, 6.671], [8.509, 7.464, 11.635], [6.387, 3.834, 9.704], [8.774, 8.965, 12.226], [1.748, 5.814, 12.037], [9.46, 9.825, 6.453], [6.75, 5.132, 10.6], [7.665, 1.368, 8.284], [1.809, 9.397, 6.194], [7.982, 7.739, 10.11], [6.841, 5.403, 7.176], [6.835, 9.361, 8.203], [10.284, 0.501, 12.968], [0.805, 2.784, 10.167], [6.793, 7.977, 9.058], [0.389, 10.054, 5.669], [3.007, 0.001, 5.962], [4.776, 8.995, 13.523], [3.948, 2.685, 5.952], [3.428, 4.383, 9.28], [1.074, 7.456, 8.397], [0.328, 6.162, 5.632], [9.141, 1.09, 8.959], [9.542, 6.713, 6.51], [4.078, 7.681, 14.16], [3.537, 4.511, 7.725], [3.864, 1.436, 11.108], [5.383, 1.886, 13.082], [0.205, 3.735, 11.388], [3.166, 1.264, 8.117], [1.465, 8.93, 7.757], [2.456, 1.892, 13.395], [3.28, 7.859, 11.514], [2.218, 7.992, 5.432], [6.085, 9.194, 14.474], [6.792, 2.335, 12.237], [8.254, 5.712, 6.396], [1.521, 1.298, 10.255], [6.946, 0.243, 7.333], [3.81, 1.292, 12.75], [9.84, 8.913, 23.164], [2.836, 2.416, 21.595], [8.085, 4.82, 23.591], [8.089, 1.006, 22.076], [9.834, 2.418, 21.592], [4.587, 1.006, 22.079], [6.723, 8.246, 16.194], [0.403, 2.658, 15.14], [2.837, 7.664, 21.579], [1.088, 10.058, 23.596], [9.95, 9.434, 17.821], [8.091, 10.062, 23.597], [9.838, 5.136, 21.776], [6.339, 8.915, 23.168], [6.337, 10.391, 21.786], [1.09, 6.252, 22.059], [4.532, 1.377, 19.86], [6.459, 1.445, 18.13], [4.585, 10.061, 23.601], [1.115, 9.103, 19.602], [9.843, 7.664, 21.576], [2.839, 3.669, 23.177], [6.338, 3.672, 23.172], [8.086, 2.376, 23.548], [2.838, 2.747, 19.465], [9.836, 3.67, 23.174], [9.84, 10.39, 21.78], [9.893, 6.549, 17.918], [4.553, 0.261, 18.053], [7.814, 5.493, 17.97], [4.589, 2.374, 23.552], [0.885, 3.839, 19.318], [6.288, 8.039, 19.516], [1.088, 1.005, 22.074], [9.782, 2.651, 19.54], [2.995, 6.696, 18.034], [1.088, 7.616, 23.534], [9.89, 7.922, 19.417], [1.088, 4.814, 23.592], [1.37, 5.478, 18.164], [8.095, 9.738, 16.112], [4.62, 9.189, 19.672], [6.338, 5.137, 21.771], [8.091, 7.622, 23.53], [6.333, 2.417, 21.592], [2.84, 5.134, 21.778], [2.917, 8.08, 19.467], [8.089, 6.255, 22.057], [0.98, 5.269, 16.232], [4.59, 4.818, 23.593], [8.008, 6.553, 19.816], [2.838, 8.913, 23.167], [2.79, 1.476, 17.91], [8.052, 0.126, 18.221], [1.084, 2.371, 23.549], [4.662, 6.607, 19.96], [10.228, 7.853, 14.988], [6.065, 4.434, 18.07], [6.34, 7.667, 21.578], [4.537, 3.852, 19.966], [1.031, 1.286, 19.853], [9.67, 1.613, 17.755], [8.926, 4.363, 16.677], [6.307, 9.431, 17.836], [4.592, 7.621, 23.53], [8.123, 9.097, 19.569], [6.279, 2.875, 19.501], [2.838, 10.389, 21.783], [1.09, 6.585, 19.928], [7.881, 1.887, 15.437], [4.588, 6.253, 22.057], [1.241, 0.088, 18.102], [3.079, 4.556, 14.44], [6.431, 0.8, 14.946], [3.008, 4.219, 18.045], [3.811, 5.963, 13.731], [4.967, 0.595, 16.142], [5.37, 9.113, 11.993], [9.948, 9.333, 15.88], [3.809, 10.308, 13.465], [1.392, 4.179, 14.828], [10.487, 5.008, 13.75], [2.89, 9.468, 17.852], [9.299, 2.665, 16.158], [7.848, 6.67, 16.022], [9.756, 6.1, 15.549], [0.797, 0.087, 15.816], [8.182, 3.849, 19.34], [0.976, 1.106, 14.246], [4.461, 5.278, 18.627], [6.199, 6.968, 17.802], [8.218, 1.254, 19.972]]}, "structure_after_r2SCAN": {"cell_angstrom": [10.5, 10.5, 29.0], "elements": "O O Si O Si O Si O O O O Si O Si O O Si O O O O O O Si O O O O Si O O O Si Si Si O O Si O O Si O Si O O Si Si O O Si O Si Si O Si Si O O O O O O O O O O O Si O O Si Si Hf O O Hf O Hf Hf O O O O O O Hf O Hf O O O O O Hf Hf O Hf Hf O O Hf Hf O O Hf Hf Hf O O Hf O Hf O O O O O O Hf Hf O O O Hf O Hf O O O O O O O O O O O O Hf O O O Hf Hf O Sc O Ga O O Ga O Ga O O Ga O Sc O O Ga Ga O O", "tags": "11100011000100101010111111001111011110100100110001010000101110011011010122222211221222221121222212211121121121211122221212121121112111112112112111111111111111111111", "positions_angstrom": [[6.909, 2.603, 10.561], [3.442, 5.864, 9.945], [0.207, 5.28, 12.077], [10.055, 2.446, 9.195], [4.059, 4.326, 6.245], [10.076, 6.903, 8.036], [2.444, 6.728, 10.836], [7.781, 1.139, 12.593], [9.13, 8.247, 6.158], [6.52, 6.773, 7.999], [8.006, 0.011, 6.09], [4.395, 8.798, 10.737], [5.602, 4.932, 6.179], [1.937, 6.441, 5.937], [1.316, 7.463, 9.958], [5.473, 0.71, 6.827], [6.706, 5.38, 12.181], [7.048, 4.171, 8.231], [7.547, 6.732, 12.553], [9.766, 10.467, 7.943], [9.082, 0.445, 10.452], [5.346, 7.983, 9.77], [3.476, 9.82, 9.87], [3.03, 0.883, 9.756], [4.805, 3.674, 9.714], [9.783, 6.463, 11.445], [3.003, 5.303, 5.399], [2.064, 6.485, 7.562], [9.085, 0.189, 12.059], [7.288, 3.932, 12.744], [2.03, 3.704, 9.599], [5.202, 5.582, 12.606], [3.913, 1.186, 6.671], [8.577, 7.568, 11.59], [6.407, 3.907, 9.706], [8.85, 9.054, 12.212], [1.757, 5.802, 11.939], [9.46, 9.825, 6.453], [6.795, 5.225, 10.56], [7.665, 1.368, 8.284], [1.809, 9.397, 6.194], [8.008, 7.823, 10.085], [6.841, 5.403, 7.176], [6.835, 9.361, 8.203], [10.348, 0.658, 12.924], [0.806, 2.81, 10.165], [6.793, 7.977, 9.058], [0.389, 10.054, 5.669], [3.007, 0.001, 5.962], [4.843, 9.248, 13.481], [3.948, 2.685, 5.952], [3.44, 4.409, 9.286], [1.074, 7.456, 8.397], [0.328, 6.162, 5.632], [9.141, 1.09, 8.959], [9.542, 6.713, 6.51], [4.251, 7.911, 14.173], [3.537, 4.511, 7.725], [3.94, 1.481, 10.997], [5.448, 2.041, 12.96], [0.167, 3.786, 11.351], [3.166, 1.264, 8.117], [1.465, 8.93, 7.757], [2.532, 2.141, 13.195], [3.332, 7.852, 11.543], [2.218, 7.992, 5.432], [6.169, 9.558, 14.349], [6.877, 2.448, 12.176], [8.254, 5.712, 6.396], [1.531, 1.325, 10.263], [6.946, 0.243, 7.333], [3.88, 1.458, 12.642], [10.02, 9.518, 22.954], [3.017, 3.021, 21.386], [8.266, 5.425, 23.381], [8.269, 1.61, 21.866], [10.015, 3.023, 21.383], [4.768, 1.61, 21.869], [6.896, 8.684, 16.033], [0.538, 2.983, 14.994], [3.017, 8.268, 21.369], [1.269, 10.662, 23.386], [10.082, 9.913, 17.623], [8.272, 10.667, 23.387], [10.019, 5.741, 21.566], [6.519, 9.519, 22.958], [6.517, 10.995, 21.577], [1.27, 6.856, 21.849], [4.713, 1.945, 19.645], [6.626, 1.968, 17.922], [4.765, 10.666, 23.392], [1.274, 9.669, 19.389], [10.024, 8.269, 21.366], [3.019, 4.274, 22.967], [6.518, 4.277, 22.962], [8.266, 2.981, 23.338], [3.004, 3.297, 19.25], [10.017, 4.275, 22.965], [10.02, 10.995, 21.571], [10.074, 7.056, 17.715], [4.716, 0.784, 17.855], [8.009, 5.995, 17.806], [4.77, 2.979, 23.342], [1.052, 4.395, 19.085], [6.467, 8.596, 19.323], [1.269, 1.61, 21.865], [9.965, 3.188, 19.328], [3.175, 7.237, 17.82], [1.268, 8.22, 23.325], [10.059, 8.454, 19.214], [1.269, 5.419, 23.383], [1.545, 6.021, 17.953], [8.252, 10.2, 15.862], [4.794, 9.74, 19.457], [6.519, 5.742, 21.561], [8.271, 8.226, 23.32], [6.514, 3.021, 21.382], [3.02, 5.739, 21.569], [3.08, 8.632, 19.251], [8.269, 6.859, 21.847], [1.162, 5.729, 16.029], [4.77, 5.423, 23.383], [8.207, 7.114, 19.619], [3.018, 9.517, 22.957], [2.953, 2.0, 17.709], [8.217, 0.655, 18.041], [1.264, 2.976, 23.339], [4.841, 7.168, 19.749], [10.437, 8.269, 14.804], [6.236, 4.96, 17.864], [6.52, 8.272, 21.368], [4.71, 4.408, 19.77], [1.201, 1.86, 19.644], [9.84, 2.097, 17.557], [9.107, 4.827, 16.514], [6.499, 9.946, 17.635], [4.772, 8.225, 23.32], [8.295, 9.653, 19.399], [6.438, 3.411, 19.29], [3.018, 10.993, 21.573], [1.284, 7.161, 19.707], [8.002, 2.37, 15.25], [4.769, 6.858, 21.848], [1.406, 0.612, 17.89], [3.188, 4.775, 14.302], [6.633, 1.15, 14.844], [3.194, 4.76, 17.836], [3.992, 6.204, 13.739], [5.09, 1.04, 15.938], [5.376, 9.257, 11.931], [10.103, 9.727, 15.712], [3.811, 10.499, 13.39], [1.497, 4.515, 14.725], [10.489, 5.227, 13.668], [3.057, 9.993, 17.645], [9.422, 3.129, 15.966], [8.034, 7.138, 15.84], [9.91, 6.524, 15.355], [0.986, 0.456, 15.679], [8.355, 4.39, 19.154], [1.078, 1.422, 14.098], [4.639, 5.823, 18.431], [6.401, 7.469, 17.638], [8.393, 1.812, 19.759]]}, "run_times": ["melt and quench of 2 cells with the learned potential PET-MAD, 64 runs (164 atoms): 2,055 to 5,384 s each on 4 vCPUs (AMD EPYC, Intel Xeon).", "r²SCAN relaxation, 128 runs (164 atoms): 103 to 858 s each on 16 vCPUs (AMD EPYC, Intel Xeon).", "HSE06 single point, 4 runs (164 atoms): 388 to 704 s each on 16 vCPUs (AMD EPYC, Intel Xeon)."]}